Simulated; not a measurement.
{"subject": "A step of wet etching: the Ge–Si bond of GeH(SiH₃)(OH)–SiH₃, attacked in water by F⁻, with 3 further water molecules", "context": "The cluster is a free molecule that stands for one site of SiGe, with no lattice to hold it. The etchant is met in ammonium fluoride and buffered HF. Clusters and etchants are crossed systematically, so this needn't be a workable etch, and one step's rate isn't a film's etch rate.", "cluster_smiles": "[OH][GeH:1]([SiH3])[SiH3:2]", "etchant_smiles": "[F-:3]", "numbered_atoms": "1 is the centre, 2 leaves it, and 3 or an atom like it attacks. Protons on N, O, S and halogens are free to move, so the names are of the starting forms.", "total_charge": -1, "method": {"search": "A learned potential (OrbMol-v2), with a correction for the solvent that we fitted to DFT, searched at random for the complexes, intermediates and saddles, with protons passing directly or by way of the other molecules. It kept only paths on which the named etchant breaks the named bond, though a water may bind the centre too, and which leave the cluster's other bonds whole. So an attack by another of the molecules, on another bond or on a capping group may be faster. Most of that search ran on a quicker network that we taught to copy the potential, which then refined the lowest. All structures are closed shells, so no path by way of radicals, or of the solid's own electrons and holes, was searched.", "structures_and_vibrations": "B3LYP-D4 in PySCF, in a C-PCM continuum of water with SMD's radii (but at least 2 Å for metals), then converged the lowest candidates, followed each saddle downhill to both its ends by relaxations in short steps, and gave the vibrations, by differences of its forces. Its basis is def2-SVP on H to F, and def2-TZVP on heavier atoms without the main groups' f functions, with diffuse functions on N, chalcogens and halogens. Every structure, vibration and energy here is from DFT or beyond. ", "energies": "Final energies are single points by PySCF, in the def2-TZVPD basis with density fitting, in SMD's continuum of water at 25 °C, with SMD18's radii for Br and I and at least 2 Å for each metal. Elements past Kr have def2's scalar-relativistic core potentials, and there is no other relativity, no spin–orbit coupling and no counterpoise correction. The second continuum is C-PCM, with 1.2 times the van der Waals radii (1.32 Å for H, and at least 2.4 Å for metals) and no surface tensions. The values in a vacuum are on the same structures. There most ions with two or more negative charges don't bind their last electrons, which only the basis holds in. CCSD(T) is a composite estimate of its basis limit in a vacuum, with ωB97M-V's solvation energy added: Hartree–Fock in quadruple zeta, MP2's correlation extrapolated from triple and quadruple zeta (both by PySCF), and Psi4's DLPNO-CCSD(T) less its local MP2 in triple zeta, with its normal cut-offs, but for a tight one on pairs and looser ones on triples. The bases are jun-cc-pV(n+d)Z for H, B to F and Al to Cl, cc-pwCVnZ for the d block, and aug-cc-pwCVnZ less its highest diffuse shell for the heavier p block, with core potentials from Cu on. The d block's outer cores and the heavier p block's d shells are correlated, and other cores are frozen. On 14 small reactions of ours, the local approximation was 0.014 eV (0.6% of their mean size) from canonical CCSD(T) on average, and at most 0.04 eV (3%), and bound every complex a little too weakly.", "charges_and_bond_orders": "Charges, Wiberg's bond orders (both in intrinsic atomic orbitals) and frontier levels are ωB97M-V's in SMD. Atoms are numbered by their lines in that point's own structure, and angles are in degrees.", "free_energies": "A free energy adds to each method's energy the zero-point and thermal terms of a rigid rotor and harmonic oscillator, with Grimme's free-rotor entropy for soft modes, at 1 mol/L. Each state is the lowest arrangement that was found for it, with no symmetry number or entropy of conformers, so values are for one bond. Changes of conformer and of hydrogen bonds, the moves of protons away from an intermediate's centre or within the reactants' and products' complexes, and a metal's uptake of water are all taken to be fast.", "barriers_and_rates": "The barrier is the largest rise in free energy along the path, from the separate reactants, their complex, or any intermediate that is reached before that rise's top. B3LYP-D4, with estimated thermal terms, judges which minima off the path are so reached. But where such a minimum seemed deep enough to raise the barrier, and its way in lay within about 30 kJ/mol of that top, ωB97M-V at 25 °C settles it for all methods. Every method's barrier is along the path that is lowest by ωB97M-V, which needn't be its own lowest. Rates are Eyring's, with no tunnelling or recrossing. The continuum is that of pure water at 25 °C at every temperature, which is a rough stand-in for a hot or concentrated bath, and its own entropy is counted in the energy. Bringing molecules together costs a gas's entropy here, so a barrier from the separate reactants probably grows too fast with temperature, by roughly 15 kJ/mol in 100 K, and these rates give no reliable activation energy."}, "known_errors": "These calculations missed their check against measurements, in every method. On 31 measured rates of molecules in water, ωB97M-V's barriers are 13 kJ/mol (17%) off on average, which is over a hundredfold in rate. It orders 49 of 53 clearly different pairs of molecules' rates rightly, but its differences are about as far off as the measured ones are large. Against 19 etch rates of Si, Ge and their compounds, each taken as one site's barrier, it's 27 kJ/mol (30%) off, and orders only 16 of 21 clear pairs rightly, so it doesn't predict selectivities. Its 22 activation energies are 30 kJ/mol (51%) too low on average. No molecule tested an oxidation, fluoride's attack on Si, or any bond of Si or Ge but Si–O, and nothing tested HfO₂, ZrO₂, a low-k film or any III–V compound but AlN. For bonds of Ge, ωB97M-V rightly makes SiGe slower than Si in TMAH, but with a barrier 40 kJ/mol (46%) too high. That of Ge in H₂O₂ is 57 (83%) too high, which wrongly makes it slower than Si there, though it really etches far faster. In our own tests, three new searches in place of the one, with an earlier and less thorough way of following them up, moved 102 barriers by 4 kJ/mol (6%) on average, 13 of them by over 10, and by at most 26. Converging and vibrating the structures again in a triple-zeta basis on every atom moved 21 smaller cases' barriers by 1.2 kJ/mol (1.4%) on average, and by at most 4. The forces leave out the grid's response. Adding it, on a finer grid, moved 34 structures' free energies by 0.3 kJ/mol on average (0.4% of a typical barrier), and by at most 3.", "separate_reactants": {"about": "The zero of every level is the cluster alone at 1 mol/L, and the etchant together with its waters at 1 mol/L, each in the continuum.", "cluster": {"centre": "Ge2", "centre's_charge": 0.5, "centre's_neighbours": [{"atoms": "Ge2–Si4", "group": "SiH₃, which leaves", "length_ang": 2.402, "bond_order": 0.96, "charge": 0.42}, {"atoms": "Ge2–O1", "group": "OH", "length_ang": 1.845, "bond_order": 0.73, "charge": -0.89, "hydrogen_bonds_accepted": 0, "angle_from_the_leaving_atom": 108}, {"atoms": "Ge2–Si3", "group": "SiH₃", "length_ang": 2.402, "bond_order": 0.96, "charge": 0.42, "angle_from_the_leaving_atom": 115}, {"atoms": "Ge2–H6", "group": "H", "length_ang": 1.542, "bond_order": 0.95, "charge": -0.08, "angle_from_the_leaving_atom": 112}], "highest_filled_eV": -9.269, "lowest_empty_eV": 0.856}, "etchant_with_its_waters": {"molecules": "F⁻ + 3 H₂O", "highest_filled_eV": -11.043, "imaginary_modes_counted_as_real_per_cm": ["44i"]}}, "mechanism": "direct: no adduct of the new group was found to lie on the path", "lowest_path_found": [{"point": "the reactants' complex", "molecules": "GeSi₂H₈O + F⁻ + 3 H₂O", "free_energy_at_25_C_kJ_per_mol": {"ωB97M-V": 25.4, "PBE0-D3(BJ)": 22.4, "r²SCAN-D4": 19.7, "LC-ωPBE-D3(BJ)": 27.5, "ωB97M-V in C-PCM": 24.9}, "energy_without_thermal_terms_by_ωB97M-V_kJ_per_mol": -40.8, "centre": "Ge2", "centre's_charge": 0.49, "centre's_neighbours": [{"atoms": "Ge2–Si4", "group": "SiH₃, which leaves", "length_ang": 2.402, "bond_order": 0.96, "charge": 0.4}, {"atoms": "Ge2–O1", "group": "OH", "length_ang": 1.832, "bond_order": 0.75, "charge": -0.88, "hydrogen_bonds_accepted": 1, "angle_from_the_leaving_atom": 109}, {"atoms": "Ge2–Si3", "group": "SiH₃", "length_ang": 2.401, "bond_order": 0.96, "charge": 0.42, "angle_from_the_leaving_atom": 115}, {"atoms": "Ge2–H10", "group": "H", "length_ang": 1.545, "bond_order": 0.95, "charge": -0.08, "angle_from_the_leaving_atom": 111}], "imaginary_modes_counted_as_real_per_cm": ["31i"]}, {"point": "held point 1", "what": "No lower saddle was found for this part, in which Ge2–F5 forms and Ge2–Si4 breaks. In its place this is the structure relaxed with Ge2–Si4 held apart, from which DFT falls to the bonded side when it's let go.", "force_left_on_that_bond_eV_per_ang": 0.14, "free_energy_at_25_C_kJ_per_mol": {"ωB97M-V": 135.4, "PBE0-D3(BJ)": 139.0, "r²SCAN-D4": 134.8, "LC-ωPBE-D3(BJ)": 155.9, "ωB97M-V in C-PCM": 130.6}, "energy_without_thermal_terms_by_ωB97M-V_kJ_per_mol": 74.1, "centre": "Ge2", "centre's_charge": 1.05, "centre's_neighbours": [{"atoms": "Ge2–Si4", "group": "SiH₃, which leaves", "length_ang": 3.905, "bond_order": 0.06, "charge": -0.29}, {"atoms": "Ge2–O1", "group": "OH", "length_ang": 1.808, "bond_order": 0.75, "charge": -0.86, "hydrogen_bonds_accepted": 1, "angle_from_the_leaving_atom": 97}, {"atoms": "Ge2–Si3", "group": "SiH₃", "length_ang": 2.397, "bond_order": 0.94, "charge": 0.41, "angle_from_the_leaving_atom": 68}, {"atoms": "Ge2–F5", "group": "F", "length_ang": 1.823, "bond_order": 0.56, "charge": -0.59, "hydrogen_bonds_accepted": 1, "angle_from_the_leaving_atom": 166}, {"atoms": "Ge2–H10", "group": "H", "length_ang": 1.536, "bond_order": 0.91, "charge": -0.09, "angle_from_the_leaving_atom": 73}], "other_imaginary_modes_counted_as_real_per_cm": ["11i"]}, {"point": "intermediate 1", "what": "an intermediate with the bond broken and a new group on the centre", "molecules": "GeSiH₅OF + SiH₃⁻ + 3 H₂O", "free_energy_at_25_C_kJ_per_mol": {"ωB97M-V": 130.2, "PBE0-D3(BJ)": 132.6, "r²SCAN-D4": 127.9, "LC-ωPBE-D3(BJ)": 149.4, "ωB97M-V in C-PCM": 126.5}, "energy_without_thermal_terms_by_ωB97M-V_kJ_per_mol": 66.5, "centre": "Ge2", "centre's_charge": 1.04, "centre's_neighbours": [{"atoms": "Ge2–Si4", "group": "SiH₃, which leaves", "length_ang": 4.192, "bond_order": 0, "charge": -0.28}, {"atoms": "Ge2–O1", "group": "OH", "length_ang": 1.798, "bond_order": 0.8, "charge": -0.84, "hydrogen_bonds_accepted": 1, "angle_from_the_leaving_atom": 50}, {"atoms": "Ge2–Si3", "group": "SiH₃", "length_ang": 2.399, "bond_order": 0.94, "charge": 0.42, "angle_from_the_leaving_atom": 66}, {"atoms": "Ge2–F5", "group": "F", "length_ang": 1.825, "bond_order": 0.56, "charge": -0.59, "hydrogen_bonds_accepted": 1, "angle_from_the_leaving_atom": 101}, {"atoms": "Ge2–H10", "group": "H", "length_ang": 1.532, "bond_order": 0.93, "charge": -0.07, "angle_from_the_leaving_atom": 149}]}, {"point": "saddle 1", "what": "Between the two ends of its descents, H9 moves from O1 to Si4.", "unstable_mode_per_cm": "1066i", "that_mode_mostly_changes": ["O1–H9", "Si4–H9"], "free_energy_at_25_C_kJ_per_mol": {"ωB97M-V": 136.8, "PBE0-D3(BJ)": 135.1, "r²SCAN-D4": 123.0, "LC-ωPBE-D3(BJ)": 152.7, "ωB97M-V in C-PCM": 129.6}, "energy_without_thermal_terms_by_ωB97M-V_kJ_per_mol": 87.8, "centre": "Ge2", "centre's_charge": 1.04, "centre's_neighbours": [{"atoms": "Ge2–Si4", "group": "SiH₃, which leaves", "length_ang": 4.139, "bond_order": 0, "charge": -0.04}, {"atoms": "Ge2–O1", "group": "OH", "length_ang": 1.775, "bond_order": 0.86, "charge": -0.88, "hydrogen_bonds_accepted": 2, "angle_from_the_leaving_atom": 42}, {"atoms": "Ge2–Si3", "group": "SiH₃", "length_ang": 2.395, "bond_order": 0.95, "charge": 0.42, "angle_from_the_leaving_atom": 150}, {"atoms": "Ge2–F5", "group": "F", "length_ang": 1.821, "bond_order": 0.56, "charge": -0.62, "hydrogen_bonds_accepted": 0, "angle_from_the_leaving_atom": 98}, {"atoms": "Ge2–H10", "group": "H", "length_ang": 1.541, "bond_order": 0.91, "charge": -0.1, "angle_from_the_leaving_atom": 71}], "other_changing_bonds": [{"atoms": "O1–H9", "length_ang": 1.202, "bond_order": 0.43}, {"atoms": "Si4–H9", "length_ang": 1.872, "bond_order": 0.51}]}, {"point": "the products' complex", "molecules": "GeSiH₆O₂F⁻ + SiH₄ + 2 H₂O", "free_energy_at_25_C_kJ_per_mol": {"ωB97M-V": 24.5, "PBE0-D3(BJ)": 47.4, "r²SCAN-D4": 29.0, "LC-ωPBE-D3(BJ)": 40.1, "ωB97M-V in C-PCM": 15.1}, "energy_without_thermal_terms_by_ωB97M-V_kJ_per_mol": -37.3, "centre": "Ge2", "centre's_charge": 1.04, "centre's_neighbours": [{"atoms": "Ge2–Si4", "group": "SiH₄, which leaves", "length_ang": 4.133, "bond_order": 0, "charge": 0.57}, {"atoms": "Ge2–O1", "group": "OH", "length_ang": 1.846, "bond_order": 0.67, "charge": -0.85, "hydrogen_bonds_accepted": 1}, {"atoms": "Ge2–Si3", "group": "SiH₃", "length_ang": 2.387, "bond_order": 0.94, "charge": 0.39}, {"atoms": "Ge2–F5", "group": "F", "length_ang": 2.022, "bond_order": 0.34, "charge": -0.73, "hydrogen_bonds_accepted": 0}, {"atoms": "Ge2–O6", "group": "OH", "length_ang": 1.938, "bond_order": 0.55, "charge": -0.9, "hydrogen_bonds_accepted": 1}, {"atoms": "Ge2–H10", "group": "H", "length_ang": 1.541, "bond_order": 0.89, "charge": -0.14}]}], "barrier": {"at_25_C_kJ_per_mol": {"ωB97M-V": 136.8, "PBE0-D3(BJ)": 139.0, "r²SCAN-D4": 134.8, "LC-ωPBE-D3(BJ)": 155.9, "ωB97M-V in C-PCM": 130.6}, "range_over_the_methods_kJ_per_mol": 25.3, "that_range_as_percent_of_ωB97M-V's_barrier": 18, "by_ωB97M-V_it_runs": "from the separate reactants to saddle 1", "its_parts_by_ωB97M-V_kJ_per_mol": {"energy_in_a_vacuum": 12.9, "the_continuum": 74.9, "zero_point_energy": -6.4, "thermal_enthalpy": -1.4, "minus_T_times_entropy": 56.7}, "the_same_rise_by_the_structures'_B3LYP-D4_kJ_per_mol": 143.9}, "rates": [{"celsius": 25, "barrier_by_ωB97M-V_kJ_per_mol": 136.8, "log10_of_the_rate_per_second_with_1_mol_per_L_of_etchant": {"ωB97M-V": -11.2, "PBE0-D3(BJ)": -11.6, "r²SCAN-D4": -10.8, "LC-ωPBE-D3(BJ)": -14.5, "ωB97M-V in C-PCM": -10.1}, "log10_of_the_dilute_rate_constant_from_the_separate_reactants_by_ωB97M-V_L_per_mol_s": -11.2}, {"celsius": 80, "barrier_by_ωB97M-V_kJ_per_mol": 147.2, "log10_of_the_rate_per_second_with_1_mol_per_L_of_etchant": {"ωB97M-V": -8.9, "PBE0-D3(BJ)": -9.2, "r²SCAN-D4": -8.6, "LC-ωPBE-D3(BJ)": -11.7, "ωB97M-V in C-PCM": -8.0}}], "net_reaction": {"about": "That bond's reaction with the neutral reagent, between separate molecules in the continuum with no explicit water, each at 1 mol/L but for water, which is pure. Against eight measured equilibria, ωB97M-V's net reactions are 28 kJ/mol (109%) too favourable for the four in which HF replaces a borate's OH, and 6 (47%) off on average for the rest. Against the NBS tables (Wagman et al., J. Phys. Chem. Ref. Data 11, Suppl. 2, 1982), ωB97M-V in SMD hydrates a lone HF 14 kJ/mol (43%) too weakly, and a water 4 kJ/mol (16%) too strongly, which by itself makes the side with HF too high.", "smiles": "F + [OH][GeH]([SiH3])[SiH3] >> [OH][GeH]([F])[SiH3] + [SiH4]", "free_energy_at_25_C_kJ_per_mol": {"ωB97M-V": -66.9, "PBE0-D3(BJ)": -48.3, "r²SCAN-D4": -63.2, "LC-ωPBE-D3(BJ)": -57.2, "CCSD(T)": -56.2, "ωB97M-V in C-PCM": -65.5}, "energy_without_thermal_terms_by_ωB97M-V_kJ_per_mol": -56.7}, "other_saddles_or_held_points": {"about": "These are the structures' own B3LYP-D4 energies, with no thermal terms, above the reactants' complex. None is on the paths above.", "list": [{"between": ["the reactants' complex", "an adduct"], "is_a_saddle": false, "energy_kJ_per_mol": 36.4, "changing_bonds_ang": ["Ge–F 3.37"]}, {"between": ["the reactants' complex", "a side reaction's product"], "is_a_saddle": true, "energy_kJ_per_mol": 107.5, "changing_bonds_ang": ["O–H 1.34", "Ge–O 2.41", "F–H 1.05"]}, {"between": ["the reactants' complex", "an adduct"], "is_a_saddle": true, "energy_kJ_per_mol": 117.5, "changing_bonds_ang": ["Ge–O 2.34"]}, {"between": ["an adduct", "a side reaction's product"], "is_a_saddle": true, "energy_kJ_per_mol": 118.4, "changing_bonds_ang": ["O–Ge 2.02", "O–H 1.25", "Ge–O 1.99", "F–H 1.10"]}, {"between": ["intermediate 1", "a side reaction's product"], "is_a_saddle": true, "energy_kJ_per_mol": 136.5, "changing_bonds_ang": ["Ge–Si 3.76"]}, {"between": ["intermediate 1", "an intermediate with the bond broken and a new group on the centre"], "is_a_saddle": false, "energy_kJ_per_mol": 141.2, "changing_bonds_ang": ["Ge–O 3.46"]}, {"between": ["the products' complex", "an intermediate with the bond broken and a new group on the centre"], "is_a_saddle": true, "energy_kJ_per_mol": 142.1, "changing_bonds_ang": ["Si–H 1.89", "O–H 1.20"]}, {"between": ["intermediate 1", "an adduct"], "is_a_saddle": true, "energy_kJ_per_mol": 149.3, "changing_bonds_ang": ["Ge–Si 3.18"]}, {"between": ["the reactants' complex", "the products' complex"], "is_a_saddle": true, "energy_kJ_per_mol": 156.0, "changing_bonds_ang": ["O–H 1.04", "Ge–F 1.82", "Si–H 1.79", "O–H 1.51", "O–H 1.32"]}]}, "starts_in_the_search": 8717, "series": ["Ge(SiH₃)–SiH₃, with H or OH on the centre, in which what changes is the number of OH groups on the centre", "GeH(SiH₃)(OH)–SiH₃ with each etchant"], "structures_ang": {"the separate cluster": ["O -0.062 -1.923 1.148", "Ge 0.509 -0.267 0.570", "Si -1.205 1.333 1.089", "Si 1.058 -0.444 -1.761", "H -0.868 -2.200 0.685", "H 1.766 -0.060 1.440", "H -2.443 0.994 0.341", "H -0.759 2.695 0.695", "H -1.500 1.316 2.546", "H -0.163 -0.792 -2.533", "H 1.589 0.853 -2.253", "H 2.079 -1.503 -1.968"], "the reactants' complex": ["O 0.268 -1.521 -0.873", "Ge 1.508 -0.175 -0.795", "Si 1.164 1.280 -2.674", "Si 1.361 0.896 1.350", "F -2.083 -0.670 -0.227", "O -1.885 -1.334 2.262", "O 0.288 -2.973 1.513", "O -2.452 1.888 -0.435", "H -0.651 -1.176 -0.669", "H 2.844 -0.936 -0.940", "H 2.252 2.291 -2.735", "H 1.161 0.495 -3.936", "H -0.138 1.986 -2.548", "H -0.015 1.404 1.577", "H 2.308 2.043 1.390", "H 1.712 -0.053 2.437", "H -1.989 -1.035 1.311", "H -1.611 -0.542 2.747", "H 0.383 -2.552 0.628", "H -0.444 -2.454 1.912", "H -2.288 0.906 -0.370", "H -1.692 2.232 -0.927"], "held point 1": ["O 0.782 0.169 1.582", "Ge 1.060 -0.921 0.167", "Si -0.865 -1.103 -1.250", "Si 1.006 1.843 -2.592", "F 1.137 -2.480 1.109", "O -1.376 -3.046 2.325", "O -1.737 -0.285 2.605", "O 0.495 2.678 0.619", "H 0.718 1.121 1.296", "H 2.502 -0.783 -0.345", "H -0.457 -1.024 -2.670", "H -1.811 -0.022 -0.894", "H -1.495 -2.423 -0.987", "H -0.154 1.860 -3.580", "H 1.856 0.791 -3.296", "H 1.737 3.074 -3.122", "H -0.494 -3.015 1.913", "H -1.598 -2.095 2.443", "H -2.350 0.075 1.947", "H -0.837 -0.071 2.254", "H 1.239 3.271 0.809", "H 0.640 2.388 -0.332"], "intermediate 1": ["O -0.308 -1.349 -0.502", "Ge -1.107 -1.338 1.108", "Si 0.394 -0.855 2.917", "Si 2.562 0.281 -0.112", "F -2.186 0.129 0.992", "O -1.845 -0.716 -2.682", "O -0.393 2.119 0.015", "O -1.399 2.063 -2.622", "H 0.512 -0.763 -0.471", "H -2.107 -2.498 1.093", "H -0.228 -1.358 4.168", "H 1.676 -1.551 2.668", "H 0.574 0.611 2.989", "H 3.329 1.061 -1.172", "H 3.429 -0.970 -0.102", "H 3.154 0.953 1.119", "H -1.280 -0.981 -1.914", "H -1.449 -1.158 -3.448", "H -1.098 1.584 0.427", "H 0.367 1.491 -0.041", "H -1.571 1.099 -2.712", "H -1.026 2.146 -1.717"], "saddle 1": ["O 0.231 0.303 0.609", "Ge 0.114 -1.425 0.999", "Si 0.210 -2.793 -0.964", "Si 1.057 2.092 2.967", "F -1.591 -1.623 1.611", "O -0.977 0.576 -3.225", "O -1.908 1.250 -0.739", "O 1.509 0.716 -1.820", "H 0.556 0.997 1.534", "H 0.951 -1.758 2.249", "H -0.187 -4.179 -0.610", "H 1.594 -2.782 -1.495", "H -0.731 -2.238 -1.967", "H 0.087 2.201 4.126", "H 2.330 1.745 3.710", "H 1.300 3.559 2.680", "H -2.687 0.774 -0.412", "H -1.145 -0.369 -3.363", "H -1.148 0.903 -0.196", "H -1.410 0.784 -2.359", "H 1.117 0.598 -0.923", "H 0.728 0.670 -2.412"], "the products' complex": ["O -0.449 1.087 -0.290", "Ge 0.586 0.251 0.991", "Si 2.904 -0.056 0.505", "Si -3.511 0.779 1.123", "F 1.120 2.124 1.535", "O 0.035 -1.490 0.343", "O 0.520 0.457 -2.813", "O 0.852 -2.237 -2.074", "H -0.378 2.042 -0.133", "H -0.102 0.115 2.363", "H 3.711 0.167 1.734", "H 3.219 -1.412 -0.017", "H 3.319 0.945 -0.512", "H -2.667 1.682 1.940", "H -4.842 0.649 1.771", "H -2.888 -0.564 1.037", "H -3.695 1.342 -0.236", "H -0.917 -1.625 0.467", "H 0.161 0.743 -1.941", "H 0.700 -0.499 -2.674", "H 0.545 -1.994 -1.151", "H 1.776 -2.508 -1.966"]}, "run_times": ["search by a learned potential (OrbMol-v2) plus a model of solvation, 3 runs (10 to 22 atoms): 15 to 1,036 s each on 16 vCPUs (AMD EPYC, Intel Xeon).", "convergence of saddles, with the descents to their ends, by B3LYP-D4 in C-PCM water, in PySCF, 12 runs (22 atoms): 166 to 784 s each on 8 vCPUs (AMD EPYC, Intel Xeon).", "relaxation of the lowest candidates by B3LYP-D4 in C-PCM water, in PySCF, 3 runs (22 atoms): 290 to 345 s each on 8 vCPUs (AMD EPYC, Intel Xeon).", "vibrations by B3LYP-D4 in C-PCM water, in PySCF, 5 runs (22 atoms): 415 to 592 s each on 16 vCPUs (AMD EPYC, Intel Xeon).", "relaxation of the lowest candidates by B3LYP-D4 in C-PCM water, in PySCF, 5 runs (2 to 12 atoms): 12 to 149 s each on 4 vCPUs (AMD EPYC, Intel Xeon).", "vibrations by B3LYP-D4 in C-PCM water, in PySCF, 5 runs (2 to 12 atoms): 7 to 249 s each on 4 vCPUs (AMD EPYC, Intel Xeon).", "search by a learned potential (OrbMol-v2) plus a model of solvation, 3 runs (2 to 9 atoms): 11 to 29 s each on 4 vCPUs (AMD EPYC).", "def2-TZVPD single points in PySCF, in four functionals in SMD water, and in ωB97M-V also in C-PCM and a vacuum, 10 runs (2 to 22 atoms): 11 to 508 s each on 4 vCPUs (AMD EPYC, Intel Xeon)."]}